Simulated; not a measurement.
{"formula": "Ba4InGe", "space_group": "P-1", "property": "a calculation that gave no result", "of": {"calculation": "a search for hops in a learned potential", "settings": {"ion": "Ba", "by": "interstitial"}}, "method": {"name": "a search for hops in a learned potential, for the crystal as relaxed in r²SCAN", "program": "UPET 0.3.1, and the DFT code"}, "caution": "The crystal's structure or ground state is in some doubt; see the notes after the results.", "structure": {"cell": {"a": 7.032, "b": 8.862, "c": 9.656, "alpha": 113.39, "beta": 102.43, "gamma": 96.9}, "sites": [["Ba", "2i", 0.0315, 0.2737, 0.4607], ["Ba", "2i", 0.0961, 0.2176, 0.8553], ["Ba", "2i", 0.3951, 0.6143, 0.2623], ["Ba", "2i", 0.438, 0.0802, 0.2109], ["In", "2i", 0.2087, 0.6422, 0.8698], ["Ge", "2i", 0.3077, 0.9957, 0.4935]], "relaxed_in": "r²SCAN", "starting_structure": "a calculated one from the Alexandria database"}, "ground_state": {"method": "r²SCAN", "program": "dft", "energy_above_hull_meV_per_atom": 52, "magnetic_order": "ferrimagnetic"}, "notes_on_the_results": {"notes": ["No barrier is given for interstitial Ba, since the search in the learned potential failed to reach the saddle of a hop that may decide the barrier. So DFT had no sound path to calculate. The search ran in the learned potential PET-OMat, in a supercell of 48 atoms that repeats every 10.6 Å, with the crystal's lattice held. The interstitial and its saddles were then relaxed again in a cell of 288 atoms (23.8 Å), whose energies are given. The interstitial can rest in several forms. Form A is a pair of Ba atoms 3.43 Å apart that share one Ba3 site (1 atom of In has moved 1.4 Å). Form B, which is 0.29 eV higher, is at (0.00, 0.00, 0.00), with 4 Ba at 3.47 to 3.54 Å and 2 In at 3.56 Å. Energies are counted from the interstitial's lowest form. The interstitial's lowest hops are one from form A to form A, in which 4 atoms move together, by 3.90, 3.65, 1.56 and 1.56 Å, with its saddle at 0.24 eV; one from form A to form B, in which 3 atoms move together, by 3.65, 2.89 and 1.87 Å, at 0.33 eV; one from form A to form B, in which 3 atoms move together, by 4.01, 3.11 and 1.56 Å, at 0.35 eV; one from form A to form B, in which 3 atoms move together, by 3.53, 3.14 and 1.87 Å, at 0.54 eV; one from form A to form B, in which 2 atoms move together, by 4.97 and 1.56 Å, at 0.54 eV. Of 24 candidate hops, 14 were followed to a saddle, and 4 of those proved to be several hops in a row. As the potential relaxes them, without DFT, the hops that it followed to a saddle cross the crystal along a at 0.24 eV, which is at best an upper limit. That figure doesn't count as a value. Halfway along, and roughly relaxed by the potential in the smaller cell, 2 hops whose saddles weren't reached lie at 0.19 eV and 0.26 eV. The search broke down there, so that is no result. Every barrier, place, length and energy here, but the perfect crystal's, comes from structures that the learned potential relaxed and DFT didn't. Fixed settings of the search for hops, unless a run says otherwise: BFGS relaxes the defect's forms to 0.015 eV/Å or for 150 steps, whichever comes first. Each hop is first relaxed halfway along, in up to 5 of the roomiest ways past the atoms in between. Only hops that may bear on a barrier, and a few more, get a band, by one of those ways. Another way gets one only if its middle lies below that band's top, so a lower way can be missed. A band starts with 5 to 9 images between its ends, and has springs of 1 eV/Å² and the improved tangent. FIRE moves it to 0.3 eV/Å or for 25 steps, and then, with its top image climbing and looser limits for the others, to 0.04 eV/Å or for 80 steps. A band that passes a resting place is split there. A top image that hasn't settled is then moved on its own, by BFGS. A hop is given up if its ends relax to other places, if over 0.12 eV/Å is left on its top image, or if an atom jumps over 2.2 Å between images. In a larger cell BFGS relaxes each form and saddle to 0.01 eV/Å or for 110 steps, with a saddle kept from moving along its unstable mode, or along its band if none is found. It counts as lost there if its fastest atom's distance to one of its 4 nearest neighbours changes by over 0.3 Å. Any band still running 120 minutes into the search is stopped, and so is any relaxation at 180 minutes. Fixed settings of the denser bands in PET-OMat: up to 12 hops that still have no saddle, and may decide the easiest path or the barrier that was asked for, get such bands from two starts, and keep the lower. Those have 7 to 35 images between their ends, whatever number the run has set, and springs of 5 eV/Å². FIRE moves them whole for up to 250 steps, and only then do their top images climb, by BFGS. They are given up 220 minutes into the search, and in this potential the search's other two limits on time are 180 minutes longer than usual. Within one search, any second potential only recalculates the energies, with no atom moved, and its figures aren't given here.", "The remaining notes are on the crystal's structure and ground state.", "The crystal's relaxation began in space group C2/c with 12 atoms in the primitive cell, and didn't keep that symmetry.", "DFT often gives a metal weak moments that the real one lacks, so this one's may not be real."]}, "run_times": {"this_calculation": ["The learned potential PET-OMat, relaxations and nudged elastic bands for an interstitial's hops, then single points of the smaller cell in MACE-MPA-0 (49 atoms, at least 14 paths, minima and saddles relaxed again with 289 atoms): 27 min on 16 vCPUs (AMD EPYC)."]}}